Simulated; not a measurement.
{"material": "NiSb₂ with Pt on 2 of 8 Ni sites", "family": "alloyed compounds of solder joints and wire bonds", "design": {"compound": "NiSb2", "pad_additive": "Pt", "pad_percent": 30, "solder_additive": "none", "solder_percent": 30}, "formula": "Ni3PtSb8", "started_from": "a measured structure of the plain compound (Acta Chemica Scandinavica A 28, 996, 1974; Crystallography Open Database 9012553)", "space_group_of_that_start": "Pnnm", "method": "r²SCAN, at 0 K, with the cell and atoms relaxed and without spin–orbit coupling", "check_against_measurements": {"summary": "For plain compounds the change of volume passed its check against diffraction, where differences between two missed by 1.6 percentage points (root mean square, 106 crystals), or 2.1 for those of Fe and Co (19). So did an additive's effect on it in alloys without Fe or Co, missing by 0.8 in 10 series. The heat was compared with calorimetry on 52 crystals, and on 11 additions, whose effects it missed by 3.7 kJ for each mole of atoms, against a bar of 2.5, and the energy above rivals is unchecked.", "properties": {"change of volume": {"bar": "missed, with an error in an additive's effect of 1.01 percentage points in alloys with Fe or Co, the only ones that missed, against a bar of 1 and 1.7 for predicting no change", "least_change_taken_as_resolved": "2.2 percentage points"}, "heat of reaction": {"bar": "missed, with an error in a change of 11 kJ for each mole of atoms, against a bar of 8 and 27 for predicting no change", "least_change_taken_as_resolved": "11.1 kJ/mol of atoms"}}}, "warnings": "The compound is in the lowest of the ordered structures that were tried, which isn't always the one that is known, and it may form only when hot or under pressure. Most measured compounds of Cu, Ni, Fe and Co give out more heat than is calculated, so a positive heat needn't mean that one doesn't form. The rivals are the elements and a list of binary compounds, calculated in the same way, with no solid solutions or ternary compounds. Phonons aren't tested.", "volume_change_on_forming_from_the_solid_elements_percent": -12.53, "heat_of_formation_kJ_per_mole_of_atoms": -26.01, "energy_above_its_rivals_kJ_per_mole_of_atoms": 0.89, "rivals_lowest_mixture_by_shares_of_the_atoms": {"NiSb2": 0.75, "PtSb2": 0.25}, "largest_move_of_an_atom_on_relaxing_angstrom": 0.09, "largest_strain_of_the_cells_shape_percent": 0.9, "passes_the_test_of_stability": true, "test_of_stability": "On relaxing, no atom moves by over 0.6 Å and the cell's shape strains by at most 12%. The crystal also lies at most 5 kJ for each mole of atoms above its rivals, or, if the compound without additives already lies above its own rivals, at most 5 kJ more than that.", "volume_cubic_angstrom_per_atom": 21.842, "density_g_per_cm3": 8.523, "structure_before_relaxing": {"cell_angstrom": [[5.2563, 0.0, 0.0], [0.0, 7.7901, 0.0], [0.0, 0.0, 6.4076]], "symbols": ["Ni", "Ni", "Sb", "Sb", "Sb", "Sb", "Ni", "Pt", "Sb", "Sb", "Sb", "Sb"], "fractional_positions": [[0.0, 0.25, 0.0], [0.5, 0.0, 0.5], [0.2189, 0.25, 0.3593], [0.7811, 0.25, 0.6407], [0.7189, 0.0, 0.1407], [0.2811, 0.0, 0.8593], [0.0, 0.75, 0.0], [0.5, 0.5, 0.5], [0.2189, 0.75, 0.3593], [0.7811, 0.75, 0.6407], [0.7189, 0.5, 0.1407], [0.2811, 0.5, 0.8593]]}, "structure_after_relaxing": {"cell_angstrom": [[5.244, 0.0, -0.0156], [0.0, 7.8552, -0.0], [-0.019, -0.0, 6.363]], "symbols": ["Ni", "Ni", "Sb", "Sb", "Sb", "Sb", "Ni", "Pt", "Sb", "Sb", "Sb", "Sb"], "fractional_positions": [[-0.0, 0.247, 0.0], [0.5, -0.0, 0.5], [0.21257, 0.24068, 0.35839], [0.78743, 0.24068, 0.64161], [0.71886, -0.0, 0.13917], [0.28114, -0.0, 0.86083], [0.0, 0.753, 0.0], [0.5, 0.5, 0.5], [0.21257, 0.75932, 0.35839], [0.78743, 0.75932, 0.64161], [0.72709, 0.5, 0.12815], [0.27291, 0.5, 0.87185]]}, "additives_sites": "One ordered arrangement, the lowest that the learned potential PET-MAD found on relaxing candidates. It also gave the starting volume.", "unused_percentage": "Where the design's additive is \"none\", nothing is added, and the percentage beside it has no effect.", "run_times": ["search of arrangements with the learned potential PET-MAD (24 atoms): 38 s on 16 vCPUs (AMD EPYC).", "r²SCAN relaxation of the cell, 2 runs (12 atoms): 305 to 325 s each on 16 vCPUs (Intel Xeon).", "r²SCAN bands in the DFT code (12 atoms): 41 s on 16 vCPUs (Intel Xeon)."]}